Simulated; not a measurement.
{"formula": "GaF3", "space_group": "Cmcm", "property": "phonon spectrum", "method": {"name": "harmonic phonons by finite displacements in r²SCAN", "program": "The DFT code for the forces and phonopy 4.13 for the interpolation, with our own scripts for the force constants and sums", "known_error": "In our tests of r²SCAN on insulators without moments, the highest optical frequency at Γ, without any longitudinal shift, was typically 1.3% from the measured one (91 crystals) and the entropy at 298 K 1.2% (62), with nine in ten within about 6 and 4%, but one soft polar mode was 30% too low."}, "notes": ["The force constants are from frozen waves at 6 distinct wavevectors, on a superlattice that is at least 14 Å across.", "The LO–TO splitting is from Born charges and ε∞ found by perturbation theory with r²SCAN.", "The optical frequencies at Γ are without the shift of the longitudinal modes.", "The sums over the modes are given whether or not the crystal survives to each temperature, and leave out anharmonicity and thermal expansion.", "An instability between the calculated wavevectors could be missed, as could a weak one to a uniform strain.", "The Debye temperature is that of a Debye spectrum with the same mean frequency, and can lie far from the usual one, which rests on the sound waves.", "The dispersion's lines are in the reciprocal axes of the conventional cell, and run from Γ up to the wave that doubles the primitive cell. A point with * is interpolated, which is least sure for the lowest branches, and can make a real mode imaginary. At ζ = 0 the longitudinal modes have their shift for that direction.", "Wavevectors q are in the reciprocal axes of the conventional cell. After ≡ comes the shortest equivalent one.", "The remaining notes are on the crystal's structure and ground state.", "The gap of a halide in r²SCAN is typically 25 to 35% too narrow, by our tests."], "values": {"has_imaginary_modes": false, "highest_frequency_cm-1": 671, "optical_frequencies_at_gamma_cm-1": [77, 81, 89, 99, 103, 103, 112, 138, 154, 158, 159, 170, 177, 179, 187, 189, 190, 192, 195, 201, 205, 206, 207, 216, 221, 222, 226, 228, 233, 238, 243, 246, 257, 260, 266, 286, 307, 318, 322, 326, 340, 358, 365, 372, 372, 383, 388, 397, 407, 414, 415, 418, 423, 426, 426, 551, 552, 557, 559, 559, 561, 569, 577, 583, 591, 614, 618, 653, 656], "highest_longitudinal_frequency_at_gamma_cm-1": 661, "frequencies_at_zone_boundary_cm-1": {"q = (1/2, 1/2, 0)": [47, 55, 84, 95, 96, 105, 110, 121, 126, 132, 134, 141, 151, 154, 159, 161, 170, 173, 182, 195, 196, 198, 205, 210, 215, 215, 216, 222, 223, 228, 234, 240, 268, 268, 272, 285, 289, 294, 298, 304, 308, 320, 325, 331, 334, 336, 351, 362, 370, 378, 383, 390, 399, 423, 433, 468, 476, 483, 492, 497, 504, 560, 562, 563, 567, 567, 620, 631, 639, 658, 662, 666], "q = (1, 0, 0) ≡ (0, 1, 0)": [48, 58, 84, 87, 104, 107, 112, 115, 122, 134, 134, 135, 137, 153, 160, 172, 175, 182, 185, 198, 199, 200, 203, 210, 210, 211, 212, 222, 222, 224, 235, 243, 258, 264, 266, 269, 290, 296, 308, 316, 325, 327, 328, 336, 336, 337, 352, 357, 358, 365, 383, 395, 399, 422, 433, 471, 474, 482, 490, 495, 501, 558, 565, 566, 566, 572, 619, 631, 640, 654, 660, 667], "q = (0, 0, 1/2)": [55, 55, 56, 56, 115, 115, 121, 121, 122, 122, 137, 137, 168, 168, 171, 171, 172, 172, 173, 173, 197, 197, 199, 199, 215, 215, 224, 224, 225, 225, 230, 230, 268, 268, 276, 276, 287, 287, 288, 288, 311, 311, 333, 333, 347, 347, 354, 354, 384, 384, 401, 401, 413, 413, 417, 417, 483, 483, 485, 485, 554, 554, 556, 556, 580, 580, 633, 633, 648, 648, 651, 651], "q = (1, 0, 1/2) ≡ (0, 1, 1/2)": [72, 72, 112, 112, 113, 113, 118, 118, 126, 126, 131, 131, 149, 149, 173, 173, 174, 174, 178, 178, 199, 199, 200, 200, 219, 219, 233, 233, 234, 234, 247, 247, 266, 266, 278, 278, 305, 305, 311, 311, 320, 320, 321, 321, 338, 338, 347, 347, 351, 351, 360, 360, 409, 409, 464, 464, 498, 498, 504, 504, 508, 508, 512, 512, 569, 569, 644, 644, 664, 664, 667, 667], "q = (1/2, 1/2, 1/2)": [74, 74, 108, 108, 113, 113, 124, 124, 124, 124, 135, 135, 151, 151, 153, 153, 173, 173, 190, 190, 197, 197, 210, 210, 216, 216, 232, 232, 245, 245, 249, 249, 263, 263, 282, 282, 290, 290, 303, 303, 319, 319, 333, 333, 336, 336, 340, 340, 354, 354, 362, 362, 412, 412, 463, 463, 500, 500, 506, 506, 507, 507, 512, 512, 564, 564, 645, 645, 662, 662, 669, 669]}, "dispersion_cm-1": {"(ζ, 0, 0)": {"ζ = 0": [0, 0, 0, 77, 81, 89, 99, 103, 103, 112, 138, 154, 158, 159, 170, 177, 179, 187, 189, 190, 192, 195, 201, 205, 207, 216, 221, 222, 224, 226, 233, 238, 243, 245, 257, 260, 266, 274, 286, 307, 318, 322, 326, 340, 358, 366, 372, 372, 383, 388, 397, 407, 415, 418, 423, 425, 426, 432, 551, 552, 559, 559, 561, 569, 577, 582, 591, 614, 618, 653, 654, 656], "ζ = 1/2*": [56, 76, 78, 82, 95, 103, 109, 117, 126, 129, 134, 148, 152, 153, 158, 172, 172, 175, 181, 188, 196, 200, 201, 202, 214, 215, 217, 221, 227, 229, 242, 258, 258, 259, 274, 276, 290, 291, 301, 302, 309, 317, 325, 327, 336, 351, 351, 353, 375, 379, 383, 386, 401, 427, 439, 443, 478, 479, 486, 530, 534, 535, 539, 561, 563, 567, 631, 638, 640, 654, 657, 668], "ζ = 1": [48, 58, 84, 87, 104, 107, 112, 115, 122, 134, 134, 135, 137, 153, 160, 172, 175, 182, 185, 198, 199, 200, 203, 210, 210, 211, 212, 222, 222, 224, 235, 243, 258, 264, 266, 269, 290, 296, 308, 316, 325, 327, 328, 336, 336, 337, 352, 357, 358, 365, 383, 395, 399, 422, 433, 471, 474, 482, 490, 495, 501, 558, 565, 566, 566, 572, 619, 631, 640, 654, 660, 667]}, "(0, ζ, 0)": {"ζ = 0": [0, 0, 0, 77, 81, 89, 99, 103, 103, 112, 138, 153, 158, 162, 170, 177, 179, 187, 189, 190, 192, 195, 205, 206, 207, 214, 216, 221, 222, 226, 228, 238, 243, 246, 249, 257, 266, 283, 286, 312, 318, 322, 326, 340, 358, 365, 372, 376, 383, 388, 399, 411, 414, 415, 418, 423, 425, 439, 551, 552, 557, 559, 561, 569, 577, 583, 591, 614, 618, 651, 653, 656], "ζ = 1/2*": [36, 45, 76, 89, 90, 96, 104, 108, 108, 112, 128, 142, 160, 166, 167, 168, 176, 184, 190, 193, 199, 202, 204, 206, 209, 210, 215, 218, 222, 225, 237, 241, 241, 248, 256, 278, 280, 284, 291, 314, 316, 321, 328, 335, 354, 355, 365, 367, 381, 382, 384, 393, 408, 422, 435, 441, 441, 442, 516, 538, 540, 559, 562, 568, 569, 574, 617, 617, 631, 652, 656, 662], "ζ = 1": [48, 58, 84, 87, 104, 107, 112, 115, 122, 134, 134, 135, 137, 153, 160, 172, 175, 182, 185, 198, 199, 200, 203, 210, 210, 211, 212, 222, 222, 224, 235, 243, 258, 264, 266, 269, 290, 296, 308, 316, 325, 327, 328, 336, 336, 337, 352, 357, 358, 365, 383, 395, 399, 422, 433, 471, 474, 482, 490, 495, 501, 558, 565, 566, 566, 572, 619, 631, 640, 654, 660, 667]}, "(0, 0, ζ)": {"ζ = 0": [0, 0, 0, 77, 81, 89, 99, 103, 103, 112, 138, 153, 158, 159, 170, 177, 179, 187, 189, 190, 192, 195, 201, 205, 206, 207, 216, 222, 226, 228, 233, 238, 243, 246, 257, 260, 266, 286, 297, 307, 318, 322, 326, 340, 358, 365, 372, 372, 388, 397, 401, 407, 414, 415, 418, 423, 425, 426, 551, 552, 557, 559, 559, 562, 577, 583, 591, 614, 618, 653, 656, 661], "ζ = 1/4*": [30, 31, 66, 70, 76, 95, 105, 115, 133, 134, 134, 143, 153, 166, 167, 169, 176, 176, 180, 188, 192, 193, 202, 203, 209, 215, 223, 224, 225, 226, 227, 240, 246, 255, 264, 267, 277, 284, 296, 299, 317, 324, 326, 342, 345, 355, 358, 376, 389, 392, 393, 405, 410, 416, 418, 421, 442, 444, 531, 532, 552, 553, 556, 558, 577, 582, 606, 631, 635, 653, 654, 656], "ζ = 1/2": [55, 55, 56, 56, 115, 115, 121, 121, 122, 122, 137, 137, 168, 168, 171, 171, 172, 172, 173, 173, 197, 197, 199, 199, 215, 215, 224, 224, 225, 225, 230, 230, 268, 268, 276, 276, 287, 287, 288, 288, 311, 311, 333, 333, 347, 347, 354, 354, 384, 384, 401, 401, 413, 413, 417, 417, 483, 483, 485, 485, 554, 554, 556, 556, 580, 580, 633, 633, 648, 648, 651, 651]}}, "density_of_states": {"bin_width_cm-1": 40, "percent_of_modes": [0, 2, 8, 9, 11, 12, 7, 8, 9, 6, 4, 3, 4, 6, 2, 2, 6]}, "mean_frequency_cm-1": 313, "mean_frequency_by_element_cm-1": {"Ga": 263, "F": 330}, "debye_temperature_of_the_mean_frequency_K": 601, "widest_gap_cm-1": 8, "branch_groups": [{"branches": 66, "range_cm-1": [0, 583], "kinetic_energy_percent": {"F": 73, "Ga": 27}}, {"branches": 6, "range_cm-1": [591, 671], "kinetic_energy_percent": {"F": 92}}], "zero_point_energy_meV_per_atom": 58.3, "vibrational_free_energy_meV_per_atom": {"50 K": 58, "100 K": 56, "200 K": 47, "298 K": 28, "600 K": -65, "1000 K": -245}, "vibrational_entropy_J_per_K_mol_atoms": {"50 K": 1.2, "100 K": 5.1, "200 K": 14.0, "298 K": 21.3, "600 K": 36.8, "1000 K": 49.1}, "isochoric_heat_capacity_J_per_K_mol_atoms": {"50 K": 3.0, "100 K": 8.9, "200 K": 16.6, "298 K": 20.2, "600 K": 23.5, "1000 K": 24.4}, "isochoric_specific_heat_at_298_K_J_per_g_K": 0.637, "mean_on_site_force_constant_N_per_m": {"Ga": 367, "F": 155}, "rms_displacement_along_one_axis_at_298_K_Å": {"Ga": 0.072, "F": 0.103}, "rms_displacement_along_one_axis_at_0_K_Å": {"Ga": 0.037, "F": 0.061}, "rms_displacement_by_axis_at_298_K_Å": {"Ga": {"a": 0.072, "b": 0.073, "c": 0.07}, "F": {"a": 0.104, "b": 0.103, "c": 0.102}}}, "measured": ["Measured on GaF3 (R-3c): heat capacity 89.01 J/(mol K) (298 K).", "Measured on GaF3 (R-3c): heat capacity 89 J/(mol K) (298.15 K).", "Measured on GaF3 (R-3c): heat capacity 89 J/(mol K), or 22.2 J/(K·mol of atoms) (298.15 K).", "Measured on GaF3 (R-3c): standard entropy 96 J/(mol K) (298.15 K).", "Measured on GaF3 (R-3c): standard entropy 96 J/(mol K) (298 K)."], "structure": {"cell": {"a": 7.204, "b": 12.325, "c": 7.284}, "sites": [["Ga", "4a", 0, 0, 0], ["Ga", "8d", 0.25, 0.25, 0], ["F", "4c", 0, 0.0413, 0.25], ["F", "8f", 0, 0.2841, 0.0512], ["F", "8g", 0.2098, 0.7163, 0.25], ["F", "16h", 0.1862, 0.104, 0.5468]], "relaxed_in": "r²SCAN", "starting_structure": "a calculated one from the Materials Cloud three-dimensional crystals database, as copied in the data set Massive Atomic Diversity"}, "ground_state": {"method": "r²SCAN", "program": "dft", "energy_above_hull_meV_per_atom": 10, "magnetic_order": "none"}, "notes_on_the_results": {"notes": ["The zone's boundary is listed only where a wave doubles the cell. The softest mode there has 51% of its kinetic energy on Ga and 49% on F.", "The remaining notes are on the crystal's structure and ground state.", "The crystal lies 10 meV per atom above another structure of this formula, a measured one (COD 8100893) in space group R-3c."]}, "run_times": {"this_property": ["r²SCAN single point (24 atoms, 48 k-points): 20 s on 4 vCPUs (AMD EPYC).", "r²SCAN single point, 96 runs: from 9 s (24 atoms, 48 k-points) to 30 s (48 atoms, 24 k-points) on 16 vCPUs (AMD EPYC), summing to 30 min.", "r²SCAN DFPT permittivity and Born charges with their ground state (24 atoms, 36 k-points, further k-points of its own for the field's response): 14 s on 16 vCPUs (AMD EPYC).", "phonopy, phonon spectrum and thermal properties from given force constants (24 atoms): 6 s on 4 vCPUs (AMD EPYC).", "phonopy, phonon density of states from given force constants (24 atoms): 3 s on 4 vCPUs (AMD EPYC).", "phonopy, phonon dispersion from given force constants (24 atoms): 2 s on 4 vCPUs (AMD EPYC).", "Together these used 8.0 vCPU-hours."]}}